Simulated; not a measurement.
{"formula": "Lu3IrO7", "space_group": "P2_1/m", "property": "surface energy and band edges", "of": {"face": "(0 0 1)", "terminations": ["2 O (out of 3 O), with O at 0.22 Å beneath it as cut", "O (out of 3 O), with O at 1.32 Å beneath it as cut"]}, "method": {"name": "r²SCAN on a slab", "program": "dft"}, "notes": ["The cut shares one plane's atoms unevenly between the two sides, and a face that ends in a whole plane can have very different values.", "The cut breaks 17.9 Lu–O (2.15 to 2.79 Å) and 2.2 Ir–O (2.01 Å) bonds per nm², for the two new faces together.", "The slab's two sides differ, so its energy and stress are their means, and any pair of numbers is in the order of the terminations.", "The slab is bare and stoichiometric. A learned potential (PET-OMat) chose its cut.", "The values leave out spin–orbit coupling.", "The remaining notes are on the crystal's structure and ground state.", "The magnetic orders were compared without spin–orbit coupling, which is strong on Ir, and can change which is lowest.", "r²SCAN can choose the wrong magnetic order, or give one to a crystal that really has none."], "caution": "Some of these results are doubtful; see the notes after them.", "structure": {"cell": {"a": 6.183, "b": 7.213, "c": 6.373, "beta": 109.15}, "sites": [["Lu", "2a", 0, 0, 0], ["Lu", "2e", 0.0655, 0.25, 0.5127], ["Lu", "2e", 0.5134, 0.25, 0.0568], ["Ir", "2d", 0.5, 0, 0.5], ["O", "2e", 0.146, 0.25, 0.872], ["O", "2e", 0.4047, 0.25, 0.3895], ["O", "2e", 0.8931, 0.25, 0.16], ["O", "4f", 0.1861, 0.539, 0.4603], ["O", "4f", 0.4164, 0.5346, 0.1698]], "relaxed_in": "r²SCAN", "starting_structure": "a guess, made by putting other elements into another crystal's structure, and relaxing or resizing it with learned potentials", "slab": {"atoms": 132, "thickness_A": 18.1, "surface_cell": {"a": 7.21, "b": 12.37, "gamma": 90.0}}}, "values": {"mean_surface_energy_J_per_m2": null, "ionisation_energy_eV": null, "electron_affinity_eV": null}, "ground_state": {"method": "r²SCAN", "program": "dft", "energy_above_hull_meV_per_atom": 33, "magnetic_order": "antiferromagnetic"}, "notes_on_the_results": {"notes": ["As cut, the slab has an electric field inside, from a polar cut or from charge that passes between its sides, and it wasn't relaxed. Another termination of this face needn't have one. Such a field tilts a slab's levels, and makes its energy depend on its thickness. So its figures are unreliable, and none is given as a value.", "The remaining notes are on the crystal's structure and ground state.", "The crystal's relaxation began in space group Cmcm with 22 atoms in the primitive cell, and didn't keep that symmetry.", "The pattern of the opposed spins is in doubt, since the order that was lowest in rougher runs seems to lack a change of structure by which the ground state gained.", "Against the structure on which the magnetic orders were first compared, the lowest one's relaxation strains the crystal by up to 1.9% and shifts atoms by up to 0.16 Å.", "The ground state's band edges weren't searched for again with spin–orbit coupling, so its gap with that may be too wide.", "Without a U, the gap in r²SCAN of a compound with moments on an open d shell can be several times too narrow.", "By the formula's charges, its Ir has four 5d electrons, and in an octahedron spin–orbit coupling usually leaves such an ion with no moment (J = 0). So the real crystal may well have no moments on Ir, and no order of them. In our tests K₂OsBr₆ and Ba₂YIrO₆ kept their moments even with the coupling, though both are really non-magnetic (Warzanowski et al., doi:10.1103/PhysRevB.108.125120, 2023; and Hammerath et al., arXiv:1707.06027, 2017)."], "on_the_method": {"known_error": "None applies, since it gives no value."}}, "run_times": {"this_property": ["The learned potential PET-OMat, first guess at the structure, which DFT may not use (44 atoms): 7 s on 4 vCPUs (AMD EPYC).", "The learned potential PET-OMat, screening and relaxations of candidate slabs, 6 runs: from 16 s (at most 96 atoms) to 12 min (at most 164 atoms, 5 faces) on 16 vCPUs, summing to 39 min.", "r²SCAN single point, 18 runs (spin-polarised): from 32 s (44 atoms, 60 k-points) to 28 min (132 atoms, 40 k-points, cell with vacuum) on 16 vCPUs (Intel Xeon), summing to 2.5 h.", "r²SCAN single point, 9 runs (spin-polarised, cell with vacuum): from 13 min (88 atoms, 72 k-points) to 48 min (220 atoms, 24 k-points) on 32 vCPUs (Intel Xeon), summing to 3.6 h.", "r²SCAN relaxation in a fixed cell, 6 runs (spin-polarised, cell with vacuum): from 4.4 min (44 atoms, 16 k-points, 9 steps) to 28 min (132 atoms, 6 k-points, 17 steps) on 16 vCPUs (Intel Xeon), summing to 90 min.", "r²SCAN relaxation in a fixed cell, 2 runs (12 k-points, spin-polarised, cell with vacuum): 18 min (132 atoms, 7 steps) and 49 min (220 atoms, 11 steps) on 32 vCPUs (Intel Xeon).", "r²SCAN single point with band energies, 3 runs (spin-polarised): from 16 s (44 atoms, 18 k-points, bands at 1 k-point) to 25 min (132 atoms, 15 k-points, bands at 17 k-points, cell with vacuum) on 16 vCPUs (Intel Xeon), summing to 26 min.", "r²SCAN single point with band energies, 2 runs (spin-polarised, cell with vacuum): 18 min (88 atoms, 72 k-points, bands at 20 k-points) and 85 min (220 atoms, 24 k-points, bands at 14 k-points) on 32 vCPUs (Intel Xeon).", "HSE06 single point with band energies (44 atoms, 18 k-points, bands at 5 k-points, spin-polarised): 3.4 min on 32 vCPUs (Intel Xeon).", "HSE06 single point (44 atoms, 12 k-points, spin-polarised, cell with vacuum): 13 min on 16 vCPUs (Intel Xeon).", "Together these used 291 vCPU-hours.", "These runs were for 6 cuts of its faces together."]}}